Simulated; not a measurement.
{"formula": "Ca12Al14O33", "space_group": "I-4", "property": "the gap in a hybrid that is tuned to an exact condition in this crystal", "method": {"name": "an optimally tuned hybrid, starting from the crystal as relaxed in r²SCAN", "program": "Our DFT code; Quantum ESPRESSO 7.5 and the patched development version 8.0dev_s227 for the tuning; Wannier90 4.0.3", "run_in": "an optimally tuned hybrid", "in_general": "It is a PBE-based variant of Wing et al.'s hybrid (arXiv:2012.03278). Exact exchange has a share 1/ε∞ at long range. At short range it is tuned until removing an electron from a valence Wannier function costs its level's depth. Elements beyond Ni bring spin–orbit coupling. On 16 simple solids' measured cells, ours missed measured gaps by 0.13 eV on average, 0.4 at worst, allowing for omitted zero-point motion. Quantum ESPRESSO gives the energies, Wannier90 the function, pydefect the images' term and our DFT code the bands. Our own scripts find the share and the function's level and spread, and take spin–orbit coupling and off-mesh edges from a simpler hybrid.", "caveats": ["With r²SCAN's permittivity in place of a hybrid's, this version's gaps lay 0.1 eV under the published method's on average in 16 solids, and 0.3 eV under at most.", "The real crystal has an extra oxide ion in a sixth of its cages, at random. This is an ordered model of it."]}, "notes": ["The crystal as relaxed in r²SCAN was calculated, with no atom moved, in a hybrid based on PBE whose share of exact exchange changes smoothly with the distance between electrons, from one value to another, and is half-way at 1.3 Å. That distance, set by a range parameter of 0.2 per bohr, is held fixed. Quantum ESPRESSO and Wannier90 tuned the share, and our DFT code gave the bands.", "The share at short range was tuned on a Wannier function of the topmost isolated valence bands (3 per formula unit), the one whose mean level was highest in a first trial. Its centre is at O, and its spread is 2.14 Å²."], "values": {"band_gap_by_the_optimally_tuned_hybrid_in_eV": 4.42, "excess_of_the_least_direct_gap_over_the_band_gap_by_the_optimally_tuned_hybrid_in_eV": 0, "tuned_share_of_exact_exchange_at_short_range_in_%": 23.2, "spread_of_the_Wannier_function_that_it's_tuned_on_in_Å²": 2.14}, "structure": {"cell": {"a": 12.002, "c": 11.903}, "sites": [["Ca", "4e", 0, 0, 0.3213], ["Ca", "4f", 0, 0.5, 0.5144], ["Ca", "8g", 0.1113, 0.2468, 0.1227], ["Ca", "8g", 0.1352, 0.7543, 0.6232], ["Al", "2a", 0, 0, 0], ["Al", "2c", 0, 0.5, 0.25], ["Al", "8g", 0.0165, 0.7692, 0.8567], ["Al", "8g", 0.0181, 0.7304, 0.3925], ["Al", "8g", 0.1259, 0.2504, 0.6256], ["O", "2b", 0, 0, 0.5], ["O", "8g", 0.0353, 0.192, 0.7232], ["O", "8g", 0.0373, 0.308, 0.5249], ["O", "8g", 0.058, 0.5972, 0.3411], ["O", "8g", 0.0594, 0.8932, 0.9207], ["O", "8g", 0.0675, 0.3181, 0.9364], ["O", "8g", 0.0691, 0.1938, 0.3068], ["O", "8g", 0.1473, 0.7114, 0.816], ["O", "8g", 0.1534, 0.7797, 0.4273]], "relaxed_in": "r²SCAN", "starting_structure": "a calculated one from the Alexandria database"}, "notes_on_the_results": {"notes": ["At long range the share is 37.3%, the inverse of the electronic permittivity, which by perturbation theory in r²SCAN is 2.68, the mean of the principal values 2.67, 2.67 and 2.70.", "In exact theory, taking an electron out of the highest filled level costs just that level's depth. A solid's bands are too spread out to show whether a hybrid obeys this, so it is asked of the function. In a cell of 59 atoms, with 0.82 eV added for the hole's periodic images, taking the electron out cost 0.21 eV more than the depth at a share of 17%, and 0.01 eV more than the depth at a share of 23%. A straight line through those gives the tuned share, 23.2%. An error of a tenth in the images' term would move that by 2.4 points.", "Band gap in the tuned hybrid, without spin–orbit coupling: 4.42 eV, direct, at Γ."]}, "run_times": {"this_calculation": ["Our DFT code, r²SCAN DFPT permittivity and Born charges with their ground state (59 atoms, 3×3×3 k-mesh, further k-points of its own for the field's response): 1.9 min on 16 vCPUs (Intel Xeon).", "pydefect, image-charge correction: 2 s on 4 vCPUs (AMD EPYC).", "Our DFT code, PBE-based global hybrid single point with band energies (59 atoms, 16 k-points, bands at 2 k-points): 8.1 min on 32 vCPUs (Intel Xeon).", "Our DFT code, range-separated hybrid single point (59 atoms, 16 k-points): 9.4 min on 32 vCPUs (Intel Xeon)."]}}